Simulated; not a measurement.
{"formula": "La2NiGa", "space_group": "P2_1/m", "property": "electric field gradients and quadrupole couplings", "method": {"name": "r²SCAN", "program": "our DFT code", "known_error": "In our tests on 74 crystals, 83 quadrupole couplings of various elements lay typically 10% from the measured ones, and within 25% four times in five, though small ones can be far off."}, "notes": ["The gradients are for atoms at rest. Vzz is the tensor's principal value of largest size. A coupling is the size of eQVzz/h, for the isotope's tabulated quadrupole moment Q (Stone, IAEA, INDC(NDS)-0833, 2021). A site's number counts its element's sites in the structure's order.", "The gradient at Ni is less sure than the known error says. In our repeats of gradients over 0.3 × 10²¹ V/m² that passed our other checks, our DFT code's and VASP's sizes differed by over a quarter at 17 of 48 sites of Ni and 12 of 44 of Ir, against 4% of all others."], "caution": "Some of these results are doubtful; see the notes after them.", "values": {"sites": {"La1": {"Vzz_1e21_V_per_m2": -11.1, "asymmetry": 0.33, "isotope": "139La", "quadrupole_coupling_size_MHz": 55.4, "highest_NQR_line_MHz": 11.7}, "La2": {"Vzz_1e21_V_per_m2": 8.16, "asymmetry": 0.15, "isotope": "139La", "quadrupole_coupling_size_MHz": 40.6, "highest_NQR_line_MHz": 8.69}, "Ni": {"Vzz_1e21_V_per_m2": 8.26, "asymmetry": 0.83, "isotope": "61Ni", "quadrupole_coupling_size_MHz": 32.4, "highest_NQR_line_MHz": 18.0}, "Ga": {"Vzz_1e21_V_per_m2": -5.43, "asymmetry": 0.32, "Vzz_axis": "along b", "isotope": "69Ga", "quadrupole_coupling_size_MHz": 22.4, "highest_NQR_line_MHz": 11.4}}}, "structure": {"cell": {"a": 5.301, "b": 4.476, "c": 8.492, "beta": 96.76}, "sites": [["La", "2e", 0.2175, 0.25, 0.4519], ["La", "2e", 0.7379, 0.25, 0.9006], ["Ni", "2e", 0.1788, 0.25, 0.7974], ["Ga", "2e", 0.6894, 0.25, 0.2609]], "relaxed_in": "r²SCAN", "starting_structure": "a calculated one from the Alexandria database"}, "ground_state": {"method": "r²SCAN", "program": "our DFT code", "energy_above_hull_meV_per_atom": 14, "magnetic_order": "none"}, "notes_on_the_results": {"notes": ["By Löwdin's projections, Ga's p orbital along the axis of Vzz holds 0.90 electrons, and the two across it 0.82 each on average. These counts move charge from anions to cations, so they compare only between sites with like neighbours, and to about 0.03 electron. In our tests an imbalance of under 0.2 electron followed the gradient poorly.", "At La1, La2 and Ni, a coarser mesh of k-points may change the gradient by up to a quarter, or by 0.04 × 10²¹ V/m² where it is small.", "Where the asymmetry is near 1, Vzz's sign and axis say little."]}, "run_times": {"this_property": ["Our DFT code, r²SCAN single point with electric field gradients, 2 runs (8 atoms): 24 s (936 k-points) and 43 s (2,016 k-points) on 16 vCPUs (AMD EPYC).", "Our DFT code, r²SCAN single point (8 atoms, 480 k-points): 20 s on 16 vCPUs (AMD EPYC).", "Together these used 23 vCPU-minutes."]}}